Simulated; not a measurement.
{"material": "amorphous Lu₀.₈Hf₀.₂O₁.₆ on monolayer WS₂", "family": "amorphous insulators on monolayer channels", "design": {"channel": "WS2", "host": "Lu", "guest": "Hf", "share": 0.2, "nitrogen": 0}, "what": "one periodic stack of amorphous Lu₀.₈Hf₀.₂O₁.₆ and monolayer WS₂, with two interfaces", "formula": "Hf8Lu32W12H8O68S24", "method": "A stack is periodic, with one perfect trigonal prismatic sheet of 12 formula units between the two faces of a film of the insulator. The film was melted and quenched alone by the learned potential PET-MAD, with every mass set to 25 u, and four hydrogens on each face, which extra anions balance (two H₂O in an oxide). Restraints kept it within 21 Å, the anions apart, and each hydrogen on an anion near its face. That potential, with D3's dispersion, laid the sheet on the film and set the stack's height. Then r²SCAN+rVV10 relaxed its atoms for up to about eight steps at Γ, and r²SCAN at one other k-point lined up the sheet and the film's middle by the potentials at their atoms. The insulator's edges are medians over 6 cells of the glass alone, which PET-MAD quenched and r²SCAN relaxed. They are from PBE0 with 1/ε∞ of exact exchange, in one snapshot of PET-MAD's zero-point and 300 K vibrations. The sheet is cut from the 2H crystal, as r²SCAN+rVV10 relaxes that. Its edges are the free sheet's in HSE06, each moved as spin–orbit coupling moves r²SCAN's. The code is our DFT code, but for the crystal, the spin–orbit shifts and the glass's ε∞, which are VASP's.", "check_against_measurements": {"summary": "This method failed its check, against 20 barriers for holes by photoemission on MoS₂ and WS₂ of one or more layers. A change of insulator was 1.31 eV off (root mean square), where 0.5 was allowed and predicting no change gives 1.28. The values were 1.0 eV off, and the worst, one each of TiO₂ and ZnO, 2.5 eV. Three changes of channel on silica were 0.95 eV off, against 0.57. Six conduction edges by internal photoemission were from 0.4 eV too low to 1.4 eV too high. These figures are from before hydrogen was tethered to the anions in the melt. The channel's gap, which the barrier for electrons subtracts, is unchecked, as are the density, the permittivity and the bonds.", "properties": {}}, "caveats": ["The barriers rest on the dipoles of the film's faces, which the potential and the assumed amount of hydrogen set, and the standard errors leave that out. The potential feels no long-range field, and nothing keeps a film unpolarised. So a stack's barriers are for the film's middle, between faces whose own can differ by 2 eV. An insulator that is grown on a sheet may meet it quite differently, and its screening of the sheet's gap isn't included.", "A stack has a gap if r²SCAN gives it over 0.3 eV at its one k-point. The others are averaged in, and the mean is unsound if they are the majority.", "By our own rule, a cell is partly crystallised if its cations' strongest Bragg peak is over half a perfect crystal's. Glassy ones have 0.15 to 0.4 of it, and some lie between.", "The hybrid's gaps of these glasses can miss those of real films by about 2 eV either way. Silica's is 9.9 eV against a measured 8.9 (Afanas'ev and Stesmans, 2000).", "The quick quench leaves defects in some films, such as molecules of water, or silicon with under four anions."], "this_stack": {"electron_barrier_ev": 1.991, "hole_barrier_ev": 1.734, "r2scan_gap_at_one_k_point_ev": 2.198}, "mean_of_all_stacks": {"electron_barrier_ev": 2.719, "hole_barrier_ev": 1.005, "percent_with_a_gap": 100.0}, "partly_crystallised": false, "strongest_bragg_peak_of_the_cations": 0.342, "closest_pair_across_without_hydrogen": {"atoms": "S–O", "angstrom": 2.69}, "hydrogens_on_no_anion": 0, "oxygens_with_two_or_more_hydrogens": 0, "quench_ps": 15.3, "structure_from_learned_potential": {"lattice_angstrom": [[10.97, 0.0, 0.0], [-5.485, 9.5, 0.0], [0.0, 0.0, 22.51]], "sites_fractional": [["W", 0.1386, 0.6482, 0.0537], ["S", 0.8065, 0.3164, 0.9855], ["S", 0.8066, 0.3177, 0.1247], ["W", 0.3063, 0.9846, 0.0552], ["S", 0.9712, 0.6507, 0.9856], ["S", 0.9725, 0.6496, 0.1229], ["W", 0.1401, 0.1498, 0.0566], ["S", 0.8032, 0.8159, 0.9876], ["S", 0.806, 0.8166, 0.1259], ["W", 0.3056, 0.4834, 0.0551], ["S", 0.9733, 0.1477, 0.9881], ["S", 0.9727, 0.1509, 0.1257], ["W", 0.4728, 0.8164, 0.0548], ["S", 0.1383, 0.4812, 0.9848], ["S", 0.1391, 0.4843, 0.1243], ["W", 0.4719, 0.3168, 0.0557], ["S", 0.1397, 0.9844, 0.9865], ["S", 0.1397, 0.9827, 0.1251], ["W", 0.6381, 0.6494, 0.0563], ["S", 0.3046, 0.3155, 0.9862], ["S", 0.3063, 0.3176, 0.1254], ["W", 0.8054, 0.9828, 0.0566], ["S", 0.4734, 0.65, 0.9859], ["S", 0.4717, 0.6507, 0.1251], ["W", 0.6402, 0.1516, 0.0555], ["S", 0.3064, 0.8175, 0.9857], ["S", 0.3036, 0.8156, 0.1224], ["W", 0.8046, 0.4819, 0.0549], ["S", 0.4731, 0.1507, 0.9856], ["S", 0.4739, 0.1514, 0.1243], ["W", 0.9722, 0.8178, 0.0554], ["S", 0.6369, 0.4823, 0.9868], ["S", 0.6398, 0.4831, 0.1253], ["W", 0.9729, 0.3169, 0.0552], ["S", 0.6412, 0.9855, 0.9867], ["S", 0.6373, 0.9833, 0.1249], ["O", 0.3965, 0.1277, 0.6999], ["Lu", 0.3845, 0.0907, 0.7973], ["O", 0.8585, 0.3594, 0.5293], ["O", 0.8457, 0.9965, 0.7904], ["Hf", 0.4741, 0.777, 0.5359], ["Hf", 0.2382, 0.8315, 0.2775], ["O", 0.1016, 0.2535, 0.7595], ["Lu", 0.2475, 0.7097, 0.787], ["Lu", 0.4936, 0.1574, 0.2731], ["O", 0.946, 0.2802, 0.3198], ["O", 0.3849, 0.8089, 0.4648], ["O", 0.5133, 0.4043, 0.421], ["O", 0.6743, 0.6653, 0.2755], ["O", 0.9726, 0.9141, 0.5303], ["Lu", 0.1763, 0.0008, 0.3787], ["Lu", 0.6457, 0.6226, 0.6968], ["O", 0.5036, 0.6209, 0.3772], ["O", 0.6589, 0.3104, 0.6143], ["O", 0.7739, 0.9391, 0.2766], ["O", 0.6014, 0.9245, 0.3626], ["O", 0.1053, 0.4511, 0.4364], ["Lu", 0.3397, 0.2497, 0.4787], ["O", 0.5454, 0.6954, 0.6062], ["O", 0.66, 0.1242, 0.2494], ["Lu", 0.7072, 0.1479, 0.5683], ["Lu", 0.0819, 0.4732, 0.5279], ["Lu", 0.5484, 0.8911, 0.6796], ["O", 0.8481, 0.1473, 0.4219], ["Lu", 0.8595, 0.9699, 0.4594], ["O", 0.9513, 0.8914, 0.8733], ["Lu", 0.8685, 0.817, 0.3229], ["O", 0.4069, 0.7922, 0.2461], ["O", 0.612, 0.2258, 0.8226], ["O", 0.6209, 0.8643, 0.8586], ["O", 0.1668, 0.028, 0.7812], ["O", 0.8387, 0.7335, 0.7474], ["Lu", 0.1877, 0.7016, 0.6425], ["O", 0.2544, 0.1387, 0.5688], ["O", 0.9005, 0.5065, 0.3909], ["Lu", 0.4774, 0.0052, 0.4166], ["O", 0.3527, 0.9964, 0.3391], ["Lu", 0.7872, 0.8384, 0.5938], ["O", 0.0103, 0.0309, 0.6475], ["O", 0.968, 0.5342, 0.6446], ["O", 0.4808, 0.3462, 0.2806], ["O", 0.7431, 0.554, 0.5038], ["O", 0.4077, 0.5702, 0.4916], ["Hf", 0.5964, 0.5921, 0.4626], ["O", 0.1061, 0.1769, 0.4776], ["O", 0.2416, 0.4421, 0.3398], ["O", 0.7343, 0.1147, 0.6594], ["O", 0.608, 0.1383, 0.4852], ["O", 0.0238, 0.5661, 0.8027], ["Lu", 0.0276, 0.376, 0.8124], ["Lu", 0.7783, 0.2917, 0.4362], ["Lu", 0.0562, 0.5022, 0.3291], ["O", 0.9742, 0.0069, 0.3743], ["O", 0.6651, 0.7999, 0.5011], ["O", 0.3185, 0.0545, 0.4587], ["O", 0.8446, 0.2488, 0.7592], ["Lu", 0.0713, 0.2484, 0.3893], ["O", 0.0677, 0.8492, 0.3055], ["Lu", 0.6642, 0.2268, 0.7166], ["Lu", 0.3153, 0.6187, 0.4124], ["O", 0.933, 0.2055, 0.8699], ["Lu", 0.3651, 0.4924, 0.5927], ["O", 0.2088, 0.8854, 0.612], ["Lu", 0.6112, 0.4202, 0.8208], ["O", 0.3294, 0.9933, 0.2258], ["O", 0.7594, 0.6006, 0.8687], ["Lu", 0.1662, 0.9076, 0.5243], ["O", 0.6388, 0.1923, 0.3616], ["Hf", 0.4098, 0.4066, 0.3453], ["O", 0.4197, 0.4223, 0.6727], ["Hf", 0.0636, 0.1359, 0.567], ["Hf", 0.8204, 0.5038, 0.5828], ["Hf", 0.9155, 0.6476, 0.4485], ["O", 0.3886, 0.2896, 0.8194], ["Lu", 0.8953, 0.0988, 0.7081], ["Lu", 0.0471, 0.0965, 0.8326], ["Lu", 0.5478, 0.7647, 0.3014], ["O", 0.4687, 0.3994, 0.5469], ["O", 0.6932, 0.4412, 0.7315], ["O", 0.3446, 0.7127, 0.7021], ["Lu", 0.332, 0.4121, 0.7658], ["O", 0.0844, 0.8246, 0.4347], ["O", 0.7234, 0.8609, 0.6828], ["O", 0.5518, 0.0119, 0.7543], ["O", 0.5204, 0.9392, 0.5873], ["O", 0.0775, 0.6211, 0.2505], ["O", 0.2758, 0.6355, 0.5711], ["O", 0.1351, 0.3414, 0.5827], ["O", 0.3259, 0.8921, 0.8455], ["O", 0.0146, 0.6404, 0.5274], ["O", 0.1352, 0.7775, 0.7221], ["O", 0.7901, 0.7235, 0.4118], ["O", 0.556, 0.5803, 0.7842], ["Hf", 0.7486, 0.1112, 0.3202], ["Lu", 0.4451, 0.2637, 0.6241], ["Lu", 0.9208, 0.6035, 0.7337], ["O", 0.7866, 0.6479, 0.6223], ["O", 0.2622, 0.2259, 0.3807], ["Lu", 0.7178, 0.0892, 0.8311], ["O", 0.8506, 0.0624, 0.5515], ["O", 0.2465, 0.7026, 0.345], ["O", 0.2519, 0.5246, 0.8108], ["Lu", 0.7516, 0.7771, 0.8235], ["Lu", 0.1602, 0.9741, 0.6907], ["H", 0.0211, 0.6023, 0.2151], ["H", 0.4507, 0.8584, 0.214], ["H", 0.6396, 0.5678, 0.2648], ["H", 0.7909, 0.9506, 0.2343], ["H", 0.8346, 0.6164, 0.8951], ["H", 0.0089, 0.8486, 0.8764], ["H", 0.3159, 0.881, 0.8881], ["H", 0.5403, 0.8117, 0.8835]]}, "structure_after_r2scan": {"lattice_angstrom": [[10.97, 0.0, 0.0], [-5.485, 9.5, 0.0], [0.0, 0.0, 22.51]], "sites_fractional": [["W", 0.1123, 0.6368, 0.0554], ["S", 0.7802, 0.3047, 0.9854], ["S", 0.78, 0.3062, 0.1256], ["W", 0.2806, 0.9727, 0.057], ["S", 0.9465, 0.6397, 0.9865], ["S", 0.9449, 0.6371, 0.1248], ["W", 0.1127, 0.1378, 0.0576], ["S", 0.7789, 0.8054, 0.9871], ["S", 0.779, 0.8043, 0.1265], ["W", 0.2788, 0.4713, 0.0556], ["S", 0.9463, 0.1357, 0.988], ["S", 0.9455, 0.1385, 0.1272], ["W", 0.4459, 0.8046, 0.0558], ["S", 0.1117, 0.4699, 0.9854], ["S", 0.1125, 0.4708, 0.1254], ["W", 0.4459, 0.3054, 0.0558], ["S", 0.1149, 0.9732, 0.9877], ["S", 0.1137, 0.9712, 0.1272], ["W", 0.6122, 0.638, 0.0561], ["S", 0.2772, 0.3032, 0.9863], ["S", 0.2803, 0.3064, 0.1262], ["W", 0.7794, 0.9713, 0.057], ["S", 0.4461, 0.6382, 0.9859], ["S", 0.4454, 0.6378, 0.1256], ["W", 0.6135, 0.1401, 0.0559], ["S", 0.2791, 0.8053, 0.9867], ["S", 0.2777, 0.8031, 0.125], ["W", 0.7782, 0.4708, 0.0552], ["S", 0.4458, 0.1384, 0.986], ["S", 0.4487, 0.1418, 0.1252], ["W", 0.9464, 0.8064, 0.0564], ["S", 0.6103, 0.4704, 0.9862], ["S", 0.6128, 0.4713, 0.1258], ["W", 0.9459, 0.3041, 0.0559], ["S", 0.6139, 0.9734, 0.9869], ["S", 0.6116, 0.9722, 0.1255], ["O", 0.4026, 0.1317, 0.6993], ["Lu", 0.3928, 0.0938, 0.7964], ["O", 0.8687, 0.3624, 0.529], ["O", 0.8516, 0.9996, 0.7906], ["Hf", 0.4826, 0.7803, 0.5364], ["Hf", 0.2502, 0.8361, 0.2769], ["O", 0.1093, 0.2564, 0.7586], ["Lu", 0.2553, 0.7135, 0.7864], ["Lu", 0.505, 0.1634, 0.2769], ["O", 0.9556, 0.2845, 0.3184], ["O", 0.3948, 0.812, 0.4646], ["O", 0.5213, 0.4066, 0.4213], ["O", 0.6767, 0.6686, 0.2759], ["O", 0.9813, 0.9186, 0.5291], ["Lu", 0.1848, 0.0025, 0.3785], ["Lu", 0.6526, 0.626, 0.6959], ["O", 0.5121, 0.6233, 0.3793], ["O", 0.6687, 0.3143, 0.6143], ["O", 0.7798, 0.9407, 0.2775], ["O", 0.6142, 0.9295, 0.3648], ["O", 0.1134, 0.454, 0.4349], ["Lu", 0.3476, 0.2521, 0.4788], ["O", 0.5533, 0.7006, 0.6074], ["O", 0.6659, 0.1243, 0.2495], ["Lu", 0.7168, 0.1521, 0.5679], ["Lu", 0.0909, 0.4752, 0.5268], ["Lu", 0.5558, 0.8932, 0.6787], ["O", 0.8585, 0.1507, 0.4199], ["Lu", 0.8649, 0.9701, 0.4585], ["O", 0.9557, 0.8928, 0.8744], ["Lu", 0.8756, 0.8183, 0.3229], ["O", 0.425, 0.8091, 0.2436], ["O", 0.6195, 0.2298, 0.8228], ["O", 0.6272, 0.8706, 0.8596], ["O", 0.1739, 0.0291, 0.7814], ["O", 0.8449, 0.7361, 0.7486], ["Lu", 0.1943, 0.7026, 0.6424], ["O", 0.2621, 0.1416, 0.5687], ["O", 0.9126, 0.5117, 0.3896], ["Lu", 0.4869, 0.0087, 0.4177], ["O", 0.3614, 0.9974, 0.3397], ["Lu", 0.7969, 0.8437, 0.5939], ["O", 0.017, 0.0338, 0.6464], ["O", 0.9752, 0.5364, 0.6451], ["O", 0.4965, 0.3551, 0.2814], ["O", 0.7529, 0.5537, 0.5031], ["O", 0.4151, 0.5721, 0.4929], ["Hf", 0.6046, 0.5919, 0.4645], ["O", 0.1169, 0.1839, 0.4771], ["O", 0.2509, 0.4444, 0.339], ["O", 0.7427, 0.1175, 0.6588], ["O", 0.6196, 0.145, 0.4844], ["O", 0.0311, 0.5716, 0.8036], ["Lu", 0.0347, 0.3797, 0.8112], ["Lu", 0.7915, 0.2968, 0.4352], ["Lu", 0.0709, 0.5055, 0.3289], ["O", 0.9831, 0.0087, 0.3735], ["O", 0.6732, 0.8009, 0.502], ["O", 0.3271, 0.0569, 0.459], ["O", 0.8514, 0.2518, 0.7586], ["Lu", 0.0815, 0.2499, 0.3882], ["O", 0.0756, 0.8487, 0.3051], ["Lu", 0.6724, 0.2312, 0.7148], ["Lu", 0.3254, 0.6202, 0.4141], ["O", 0.9409, 0.2108, 0.8698], ["Lu", 0.3726, 0.4964, 0.593], ["O", 0.2162, 0.8876, 0.6122], ["Lu", 0.619, 0.424, 0.8197], ["O", 0.3384, 0.0016, 0.227], ["O", 0.7574, 0.6027, 0.8715], ["Lu", 0.1738, 0.9103, 0.5246], ["O", 0.6479, 0.1955, 0.3611], ["Hf", 0.42, 0.4108, 0.3457], ["O", 0.4291, 0.426, 0.6725], ["Hf", 0.0716, 0.1405, 0.5661], ["Hf", 0.8302, 0.5081, 0.5826], ["Hf", 0.9247, 0.65, 0.4478], ["O", 0.3968, 0.2934, 0.8184], ["Lu", 0.9023, 0.1004, 0.7078], ["Lu", 0.0532, 0.0981, 0.8314], ["Lu", 0.5495, 0.7675, 0.3042], ["O", 0.48, 0.406, 0.5463], ["O", 0.7006, 0.445, 0.7305], ["O", 0.3524, 0.7139, 0.7019], ["Lu", 0.34, 0.4165, 0.7651], ["O", 0.0934, 0.8267, 0.4344], ["O", 0.7329, 0.8654, 0.6834], ["O", 0.5572, 0.0152, 0.7537], ["O", 0.5287, 0.9434, 0.5867], ["O", 0.0905, 0.6249, 0.2497], ["O", 0.284, 0.6397, 0.5707], ["O", 0.1439, 0.3452, 0.5828], ["O", 0.3377, 0.8962, 0.8462], ["O", 0.0236, 0.6431, 0.5274], ["O", 0.1441, 0.7814, 0.7222], ["O", 0.7983, 0.7257, 0.412], ["O", 0.5627, 0.5855, 0.7835], ["Hf", 0.7593, 0.1143, 0.32], ["Lu", 0.454, 0.2682, 0.6235], ["Lu", 0.9291, 0.608, 0.7335], ["O", 0.7963, 0.6528, 0.6216], ["O", 0.2726, 0.2281, 0.3798], ["Lu", 0.7234, 0.0936, 0.8299], ["O", 0.8591, 0.0665, 0.5499], ["O", 0.2712, 0.7072, 0.3416], ["O", 0.2593, 0.5285, 0.8108], ["Lu", 0.7546, 0.7796, 0.8232], ["Lu", 0.1682, 0.9778, 0.69], ["H", 0.0227, 0.6086, 0.219], ["H", 0.4792, 0.8879, 0.2172], ["H", 0.6411, 0.5698, 0.2668], ["H", 0.7923, 0.9493, 0.2348], ["H", 0.8401, 0.6222, 0.8938], ["H", 0.014, 0.8508, 0.8695], ["H", 0.3013, 0.8798, 0.8862], ["H", 0.534, 0.818, 0.8759]]}, "definitions": "The barrier for holes is the channel's valence edge less the insulator's, and that for electrons is the insulator's conduction edge less the channel's. By our own rule, the glass's valence edge passes over one filled level for every 20 anions, which in oxides usually puts it 0.2 to 0.7 eV under the highest, and with nitrogen can put it further. Its conduction edge passes over up to as many empty levels that are spread over fewer than ten atoms.", "run_times": ["r²SCAN and HSE06 on the channel in our DFT code, 2 runs (3 to 12 atoms): 22 to 28 s each on 16 vCPUs (AMD EPYC, Intel Xeon).", "melt, quench and vibrations of the glass with PET-MAD, 6 runs (104 atoms): 2,492 to 2,646 s each on 4 vCPUs (AMD EPYC).", "r²SCAN relaxation of the glass in our DFT code, 6 runs (104 atoms): 141 to 782 s each on 16 vCPUs (AMD EPYC, Intel Xeon).", "levels of the glass in our DFT code, once with HSE06 and twice with dielectric-dependent PBE0, 6 runs (104 atoms): 577 to 1,160 s each on 16 vCPUs (AMD EPYC, Intel Xeon).", "melt and quench of the film with PET-MAD, 16 runs (116 atoms): 1,221 to 2,185 s each on 4 vCPUs (AMD EPYC, Intel Xeon).", "relaxation of the sheet on the film with PET-MAD and D3, 16 runs (152 atoms): 418 to 865 s each on 4 vCPUs (AMD EPYC).", "r²SCAN+rVV10 relaxation of the stack in our DFT code, 15 runs (152 atoms): 86 to 176 s each on 16 vCPUs (AMD EPYC).", "r²SCAN+rVV10 relaxation of the stack in our DFT code, with no result as it stopped with an error, 2 runs: 186 to 272 s each on 16 vCPUs (AMD EPYC)."]}